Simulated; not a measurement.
{"formula": "AgTi3S6", "space_group": "P-31c", "property": "plasma frequency and Fermi velocity", "method": {"name": "r²SCAN", "program": "The DFT code and BoltzTraP2 26.3.1", "known_error": "In our tests on 28 metals, its plasma frequencies missed the measured ones by 13% in the median and were mostly too high, most of all in the magnets Fe and FeSn, at 1.7 and 2.6 times the measured."}, "notes": ["BoltzTraP2 interpolated the bands from 72 irreducible k-points. The sums over the Fermi surface are at 300 K, without spin–orbit coupling. The plasma frequency is Drude's, unscreened. All electrons are taken to have one mean free path λ, which isn't calculated. Correlations that make electrons heavier are left out."], "values": {"plasma_frequency_eV": 2.21, "rms_fermi_velocity_1e5_m_per_s": 3.03, "resistivity_times_mean_free_path_1e-16_ohm_m2": 32.5, "lowest_plasma_frequency_eV": 1.04, "highest_plasma_frequency_eV": 2.6, "resistivity_times_mean_free_path_along_best_axis_1e-16_ohm_m2": 23.7, "resistivity_times_mean_free_path_along_worst_axis_1e-16_ohm_m2": 126}, "structure": {"cell": {"a": 5.95, "c": 12.784}, "sites": [["Ag", "2c", "1/3", "2/3", 0.25], ["Ti", "2b", 0, 0, 0], ["Ti", "4f", "1/3", "2/3", -0.0017], ["S", "12i", 0.0032, 0.333, 0.6112]], "relaxed_in": "r²SCAN", "starting_structure": "a calculated one from the Open Quantum Materials Database"}, "ground_state": {"method": "r²SCAN", "program": "dft", "energy_above_hull_meV_per_atom": 1, "magnetic_order": "none"}, "notes_on_the_results": {"notes": ["The plasma frequency is 2.60 eV in the ab plane and 1.04 along c, with a root mean square of 2.21.", "The resistivity times λ is 23.7 × 10⁻¹⁶ Ω m² in the ab plane and 126 along c, with a harmonic mean of 32.5."]}, "run_times": {"this_property": ["r²SCAN single point with band energies, 3 runs (20 atoms, 147 k-points): from 9 s (bands at 35 k-points) to 40 s (bands at 320 k-points) on 16 vCPUs (AMD EPYC), summing to 63 s.", "BoltzTraP2, band interpolation and Boltzmann transport, 2 runs (20 atoms, 6 bands): 2 s (72 irreducible k-points) and 3 s (35 irreducible k-points) on 4 vCPUs (AMD EPYC).", "Together these used 17 vCPU-minutes."]}}